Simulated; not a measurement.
{"formula": "Ba5Bi2O2", "space_group": "C2/m", "property": "spin–orbit splittings at the band edges", "method": {"name": "r²SCAN with spin–orbit coupling", "program": "dft", "known_error": "In our tests on 11 semiconductors with no atom heavier than tellurium, r²SCAN's split-off energies were typically 5% under the measured ones (in Carrier and Wei, arXiv:cond-mat/0403409), while its gaps are usually too narrow, and its spin splittings have had only one test against measurement (Sakano et al., arXiv:1205.3005)."}, "notes": ["The bands, and so the gap, were made self-consistent with spin–orbit coupling, with no atom moved.", "The crystal has an inversion, which with time reversal keeps every level twofold, so no band's spins are split.", "Coordinates of k are in the reciprocal axes of the conventional cell.", "The remaining notes are on the crystal's structure and ground state.", "Without spin–orbit coupling, the gap in r²SCAN+rVV10 of a compound of Pb, Bi or Po can be far wider than the real one, as it is in PbTe and Bi₂Te₃.", "With spin–orbit coupling a gap in r²SCAN+rVV10 is usually too narrow, so it needn't be nearer the real one than the gap without."], "caution": "The crystal's structure or ground state is in some doubt; see the notes after the results.", "structure": {"cell": {"a": 14.108, "b": 5.568, "c": 8.103, "beta": 104.75}, "sites": [["Ba", "2a", 0, 0, 0], ["Ba", "4i", 0.1435, 0, 0.576], ["Ba", "4i", 0.3258, 0, 0.104], ["Bi", "4i", 0.4014, 0, 0.7024], ["O", "4i", 0.1611, 0, 0.8906]], "relaxed_in": "r²SCAN+rVV10", "starting_structure": "a calculated one from the Alexandria database"}, "values": {"r²SCAN_gap_without_the_coupling_eV": 1.24, "r²SCAN_gap_with_the_coupling_eV": 0.95, "valence_top_at": "zone-boundary point k = (1, 0, 0)", "conduction_bottom_at": "zone-boundary point k = (1, 0, 0)", "valence_spin_splitting_meV": 0, "valence_spin_splitting_coefficient_α_eV_Å": 0, "conduction_spin_splitting_meV": 0, "conduction_spin_splitting_coefficient_α_eV_Å": 0}, "ground_state": {"method": "r²SCAN+rVV10", "program": "dft", "energy_above_hull_meV_per_atom": 89, "magnetic_order": "none"}, "notes_on_the_results": {"notes": ["Without the coupling, neither edge is a threefold level that lies clear of the other bands, so no split-off energy is given.", "The remaining notes are on the crystal's structure and ground state.", "Another structure of this formula, one from Alexandria in space group P4/mmm, lies 47 meV per atom below the crystal."]}, "run_times": {"this_property": ["r²SCAN single point, 2 runs (9 atoms): 7 s (36 k-points) and 22 s (162 k-points) on 4 vCPUs (AMD EPYC).", "r²SCAN single point with band energies (9 atoms, 36 k-points, bands at 79 k-points): 7 s on 16 vCPUs (AMD EPYC).", "r²SCAN single point with band energies, 2 runs (9 atoms, 36 k-points): 13 s (bands at 23 k-points) and 15 s (bands at 44 k-points) on 4 vCPUs (AMD EPYC).", "r²SCAN+SOC single point with band energies (9 atoms, 36 k-points, with a search for the band edges over many further k-points): 15 s on 16 vCPUs (AMD EPYC).", "Together these used 9.7 vCPU-minutes."]}}